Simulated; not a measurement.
{"series": "Permittivity and gap: perovskite BaTiO₃ with 2 Ca for Ba and 2 M for Ti in 8 formula units, with its cations in a quasi-random order, stress-free", "what_changes": "M", "about": "These values are gathered from the members' own records, and the series may have further members that aren't given here. A pair of members is compared in the methods that have both. The methods disagree on it if two put it in opposite orders, each by more than any stated margin, and it's otherwise too close to tell if one is within that margin. Signs are counted likewise. A percentage is null where the mean size is within the margin. Agreement between methods doesn't show that they're right.", "quantities": [{"quantity": "1000 over the mean static permittivity", "methods_and_checks": ["DFT in VASP at 0 K, in small ordered cells, from structures that the learned potential PET-MAD proposed. Each functional has its own relaxations. A ferroelectric cell's permittivity is that of one frozen domain. So a dopant or strain that makes it more polar can lower it here, and yet raise it at room temperature, by bringing the Curie point nearer. No such permittivity has a check against measurements. Of the checks against measurements that bear on such cells, r²SCAN+rVV10 passed 2 and missed 3, as the members' records say. It missed the check of changes with doping and alloying. A doped cell is one arrangement in one shape of cell, either of which can decide the sign of a change."], "members": [{"member": "Hf", "note": "As the cell repeats, its added Ca and Hf atoms form endless rows of sites under 4 Å apart. By formal charges, its ions' shifts give a polarisation in µC/cm² of 28.7 in r²SCAN+rVV10, 31.4 in PBEsol and 28.5 in the LDA. Its own record lists a doubt.", "r²SCAN+rVV10": 20.5, "PBEsol": 19.0, "LDA": 9.9}, {"member": "Zr", "note": "As the cell repeats, its added Ca and Zr atoms form endless rows of sites under 4 Å apart. By formal charges, its ions' shifts give a polarisation in µC/cm² of 30.7 in r²SCAN+rVV10, 33.1 in PBEsol and 29.4 in the LDA. Its own record lists a doubt.", "r²SCAN+rVV10": 20.9, "PBEsol": 19.2, "LDA": 8.1}], "agreement": {"margin": 0.3, "all methods": {"on_each_member's_sign": {"agree": 2, "disagree": 0}, "on_each_pair's_order": {"agree": 0, "disagree": 1}}, "PBEsol against r²SCAN+rVV10": {"on_each_member's_sign": {"agree": 2, "disagree": 0}, "on_each_pair's_order": {"agree": 0, "disagree": 0, "too_close_to_tell": 1}, "mean_difference": -1.6, "mean_absolute_difference_as_percent_of_the_mean_size": 7.7, "mean_absolute_difference_in_changes_between_members_as_percent_of_their_mean_size": 50.0}, "LDA against r²SCAN+rVV10": {"on_each_member's_sign": {"agree": 2, "disagree": 0}, "on_each_pair's_order": {"agree": 0, "disagree": 1}, "mean_difference": -11.7, "mean_absolute_difference_as_percent_of_the_mean_size": 56.5, "mean_absolute_difference_in_changes_between_members_as_percent_of_their_mean_size": 550.0}}}, {"quantity": "the permittivity between fields of ±1 MV/cm along the most polarisable axis", "methods_and_checks": ["DFT in VASP at 0 K, in small ordered cells, from structures that the learned potential PET-MAD proposed. Each functional has its own relaxations. Of the checks against measurements that bear on such cells, r²SCAN+rVV10 passed none and missed 1, as the members' records say. A doped cell is one arrangement in one shape of cell, either of which can decide the sign of a change."], "members": [{"member": "Hf", "note": "As the cell repeats, its added Ca and Hf atoms form endless rows of sites under 4 Å apart. The field switches it in the LDA. Its own record lists a doubt.", "r²SCAN+rVV10": 146.0, "PBEsol": 140.0, "LDA": 134.0}, {"member": "Zr", "note": "As the cell repeats, its added Ca and Zr atoms form endless rows of sites under 4 Å apart. The field switches it in the LDA. Its own record lists a doubt.", "r²SCAN+rVV10": 148.0, "PBEsol": 143.0, "LDA": 138.0}], "agreement": {"margin": 4.1, "all methods": {"on_each_member's_sign": {"agree": 2, "disagree": 0}, "on_each_pair's_order": {"agree": 0, "disagree": 0, "too_close_to_tell": 1}}, "PBEsol against r²SCAN+rVV10": {"on_each_member's_sign": {"agree": 2, "disagree": 0}, "on_each_pair's_order": {"agree": 0, "disagree": 0, "too_close_to_tell": 1}, "mean_difference": -5.5, "mean_absolute_difference_as_percent_of_the_mean_size": 3.7, "mean_absolute_difference_in_changes_between_members_as_percent_of_their_mean_size": null}, "LDA against r²SCAN+rVV10": {"on_each_member's_sign": {"agree": 2, "disagree": 0}, "on_each_pair's_order": {"agree": 0, "disagree": 0, "too_close_to_tell": 1}, "mean_difference": -11.0, "mean_absolute_difference_as_percent_of_the_mean_size": 7.5, "mean_absolute_difference_in_changes_between_members_as_percent_of_their_mean_size": null}}}, {"quantity": "the gap, in eV", "methods_and_checks": ["DFT in VASP at 0 K, in small ordered cells, from structures that the learned potential PET-MAD proposed. Each functional has its own relaxations, but for the hybrids and any G₀W₀, which are on the r²SCAN+rVV10 structures. Of the checks against measurements that bear on such cells, HSE06 passed 1 and missed none, as the members' records say. A doped cell is one arrangement in one shape of cell, either of which can decide the sign of a change."], "members": [{"member": "Hf", "note": "As the cell repeats, its added Ca and Hf atoms form endless rows of sites under 4 Å apart. Its own record lists a doubt.", "r²SCAN+rVV10": 2.83, "PBEsol": 2.41, "LDA": 2.3, "HSE06": 3.97, "dielectric-dependent hybrid": 4.12}, {"member": "Zr", "note": "As the cell repeats, its added Ca and Zr atoms form endless rows of sites under 4 Å apart. Its own record lists a doubt.", "r²SCAN+rVV10": 2.83, "PBEsol": 2.39, "LDA": 2.27, "HSE06": 3.96, "dielectric-dependent hybrid": 4.1}], "agreement": {"margin": 0.02, "all methods": {"on_each_member's_sign": {"agree": 2, "disagree": 0}, "on_each_pair's_order": {"agree": 0, "disagree": 0, "too_close_to_tell": 1}}, "PBEsol against r²SCAN+rVV10": {"on_each_member's_sign": {"agree": 2, "disagree": 0}, "on_each_pair's_order": {"agree": 0, "disagree": 0, "too_close_to_tell": 1}, "mean_difference": -0.43, "mean_absolute_difference_as_percent_of_the_mean_size": 15.2, "mean_absolute_difference_in_changes_between_members_as_percent_of_their_mean_size": null}, "LDA against r²SCAN+rVV10": {"on_each_member's_sign": {"agree": 2, "disagree": 0}, "on_each_pair's_order": {"agree": 0, "disagree": 0, "too_close_to_tell": 1}, "mean_difference": -0.545, "mean_absolute_difference_as_percent_of_the_mean_size": 19.3, "mean_absolute_difference_in_changes_between_members_as_percent_of_their_mean_size": null}, "HSE06 against r²SCAN+rVV10": {"on_each_member's_sign": {"agree": 2, "disagree": 0}, "on_each_pair's_order": {"agree": 0, "disagree": 0, "too_close_to_tell": 1}, "mean_difference": 1.14, "mean_absolute_difference_as_percent_of_the_mean_size": 40.1, "mean_absolute_difference_in_changes_between_members_as_percent_of_their_mean_size": null}, "dielectric-dependent hybrid against r²SCAN+rVV10": {"on_each_member's_sign": {"agree": 2, "disagree": 0}, "on_each_pair's_order": {"agree": 0, "disagree": 0, "too_close_to_tell": 1}, "mean_difference": 1.28, "mean_absolute_difference_as_percent_of_the_mean_size": 45.2, "mean_absolute_difference_in_changes_between_members_as_percent_of_their_mean_size": null}}}]}